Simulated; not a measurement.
{"formula": "CsNdNb2O7", "space_group": "Pmc2_1", "property": "Bader charges", "method": {"name": "r²SCAN, with Bader's analysis of the density", "program": "our DFT code", "known_error": "In our tests on ten compounds of lanthanides with 4f in the core, our DFT code's charge on the lanthanide was 0.03 to 0.08 e higher than VASP's, and no other element's differed by more."}, "notes": ["Sites are numbered by element in the order of the structure's list, and are given only where an element's atoms differ by 0.05 e or more.", "A Bader charge is not an oxidation state: in a salt it's usually smaller, and in an alloy it also counts how the atoms share the space.", "Our own script averages the atoms' charges, and gives any maximum of the density on a bond between two like atoms of a non-metal or metalloid to those atoms.", "The remaining notes are on the crystal's structure and ground state.", "Nd is calculated as trivalent, with its 4f electrons held in the core, so their moment and levels are left out. Its PAW file is pslibrary's, regenerated with an added f projector that was set by agreement with VASP.", "The gap in r²SCAN is usually too narrow, but the 4f levels that are left out, above all Pr's and Tb's, can really lie inside a wide gap, and make the real one narrower still."], "values": {"mean_charges_e": {"Cs": 0.9, "Nd": 2.23, "Nb": 2.82, "O": -1.25}, "charges_of_unlike_sites_e": {"O1": -1.41, "O2": -1.1, "O3": -1.27, "O4": -1.32}, "mean_basin_volumes_Å3": {"Cs": 33.1, "Nd": 15.5, "Nb": 9.4, "O": 14.5}}, "structure": {"cell": {"a": 11.315, "b": 5.441, "c": 5.48}, "sites": [["Cs", "2a", 0, 0.2378, 0], ["Nd", "2b", 0.5, 0.2502, 0.0234], ["Nb", "4c", 0.2985, 0.249, 0.4875], ["O", "2b", 0.5, 0.1774, 0.4601], ["O", "4c", 0.1445, 0.2993, 0.4954], ["O", "4c", 0.3098, 0.0531, 0.1742], ["O", "4c", 0.3556, 0.4674, 0.7571]], "relaxed_in": "r²SCAN", "starting_structure": "a measured one from the Crystallography Open Database"}, "ground_state": {"method": "r²SCAN", "program": "our DFT code", "energy_above_hull_meV_per_atom": 13, "magnetic_order_without_4f_moments": "none"}, "run_times": {"this_property": ["Our DFT code, r²SCAN single point with Bader charges (22 atoms, 144 k-points): 20 s on 16 vCPUs (AMD EPYC)."]}}